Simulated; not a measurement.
{"formula": "Li2NiMn(PO4)2", "space_group": "P2_1/m", "property": "effective masses", "method": {"name": "r²SCAN+U without spin–orbit coupling or phonons, as the bare bands' conductivity masses, averaged over each edge's carriers at 300 K", "program": "The DFT code and BoltzTraP2 26.3.1"}, "notes": ["A carrier's mass is the harmonic mean over directions.", "The distance to the next band is the least at one k-point, among the states within 0.1 eV of the edge.", "The moments are held in their order, which a real crystal may have lost at 300 K. Another order, even of nearly the same energy, can halve or double a heavy mass.", "Values are capped at 50 mₑ. A heavier mass is only rough, and the interpolation's noise can make it far too light.", "These masses can depend strongly on the U, and with the same U two codes differed by a quarter in one of our tests. Real carriers in such a crystal may hop as small polarons, which are left out.", "Coordinates of k are in the reciprocal axes of the conventional cell.", "The remaining notes are on the crystal's structure and ground state.", "In our tests on oxides, the gap in r²SCAN with a U missed measured ones by 0.5 eV on average, and was about as often too wide as too narrow.", "r²SCAN+U can choose the wrong magnetic order, or give one to a crystal that really has none."], "caution": "Some of these results are doubtful; see the notes after them.", "values": {"electron_mass_mₑ": 8.9, "electron_masses_by_direction_mₑ": {"along b": 3.0, "along a": "over 50", "along c": "over 50"}, "electron_density_of_states_mass_mₑ": 14, "effective_density_of_conduction_states_at_300_K_per_cm3": 1.4e+21, "conduction_bottom_at": "zone-boundary point k = (0.5, 0.5, 0)", "distance_to_the_next_conduction_band_of_its_spin_eV": 0.19, "hole_mass_mₑ": "over 50", "hole_masses_by_direction_mₑ": {"along b": 28, "at 3° from the normal to the bc plane": "over 50", "at 3° from c": "over 50"}, "hole_density_of_states_mass_mₑ": 19, "effective_density_of_valence_states_at_300_K_per_cm3": 2e+21, "valence_top_at": "zone-boundary point k = (0.5, 0, 0)", "distance_to_the_next_valence_band_of_its_spin_eV": 0.12}, "structure": {"cell": {"a": 4.706, "b": 5.978, "c": 10.249, "beta": 89.97}, "sites": [["Li", "2a", 0, 0, 0], ["Li", "2d", 0.5, 0, 0.5], ["Ni", "2e", 0.022, 0.25, 0.7201], ["Mn", "2e", 0.4783, 0.25, 0.2238], ["P", "2e", 0.5924, 0.25, 0.9018], ["P", "2e", 0.9177, 0.25, 0.4132], ["O", "2e", 0.2407, 0.25, 0.4103], ["O", "2e", 0.2684, 0.25, 0.8949], ["O", "2e", 0.7066, 0.25, 0.0426], ["O", "2e", 0.7911, 0.25, 0.5523], ["O", "4f", 0.2158, 0.5442, 0.658], ["O", "4f", 0.2663, 0.5465, 0.1673]], "relaxed_in": "r²SCAN+U (U = 2.4 eV on Ni and 1.7 eV on Mn)", "starting_structure": "a calculated one from the Materials Project"}, "ground_state": {"method": "r²SCAN+U", "program": "dft", "energy_above_hull_meV_per_atom": 4, "magnetic_order": "antiferromagnetic"}, "notes_on_the_results": {"notes": ["Electrons, whose edge lies at the zone-boundary point k = (0.5, 0.5, 0): 2.98 mₑ along b, 480 along a and 8600 along c, with a harmonic mean of 8.89. Their density-of-states mass, with all bands and valleys, is 14.4 mₑ. At the edge's own wavevector, the next band of its spin lies 0.35 eV higher. Among the states within 0.1 eV of the edge, that vertical distance falls to about 0.19 eV.", "Holes, whose edge lies at the zone-boundary point k = (0.5, 0, 0): 27.6 mₑ along b, 83 at 3° from the normal to the bc plane and 430 at 3° from c, with a harmonic mean of 59. Their density-of-states mass, with all bands and valleys, is 18.5 mₑ. At the edge's own wavevector, the next band of its spin lies 0.21 eV lower. Among the states within 0.1 eV of the edge, that vertical distance falls to about 0.12 eV."], "on_the_method": {"known_error": "We have no test on magnets or on bands as narrow as its electrons' and holes', whose masses depend strongly on the functional and the U, and whose real carriers often hop as small polarons."}}, "run_times": {"this_property": ["r²SCAN+U single point with band energies, 5 runs (28 atoms, 140 k-points, spin-polarised): from 39 s (bands at 2 k-points) to 3.4 min (bands at 320 k-points) on 16 vCPUs (Intel Xeon), summing to 10 min.", "BoltzTraP2, band interpolation and Boltzmann transport (28 atoms, 8 bands, 313 irreducible k-points): 3 s on 4 vCPUs (AMD EPYC).", "Together these used 2.7 vCPU-hours."]}}